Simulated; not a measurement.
{"formula": "ZrPt5", "space_group": "Cmmm", "property": "optical response and colour of a metal", "method": {"name": "r²SCAN", "program": "dft", "known_error": "In our tests on 21 metals, its reflectance near 633 nm missed the measured one by 4 percentage points in the median, but by 19 to 28 in copper, TiN and AuAl₂, and in an earlier test by 38 in VN."}, "notes": ["The spectrum is that of independent particles, without local fields or spin–orbit coupling. The free electrons' damping isn't calculated, but taken as 0.1 eV. The transitions between bands are smeared by 0.1 eV, and their lifetimes, which would smooth peaks and dips, are left out.", "A reflectance is a flat surface's at normal incidence, and the colour is that of its mirror reflection in daylight. They and ε are means over polarisations. The film is free-standing and has that mean ε, and the sunlight is AM1.5G. The sphere is far smaller than the wavelength, and a value for a range is a mean over photon energy.", "The lowest plasmon is taken as the first energy at which ε₁ rises through zero with an ε₂ under 2, or under 5 if that zero is sharp. The strongest peak of energy loss can lie far higher. Over 8 eV ε₁ often grazes zero, so the plasmon can be many eV wide, and another zero could have counted. Its energy hasn't been tested against measurement."], "structure": {"cell": {"a": 3.96, "b": 12.054, "c": 4.022}, "sites": [["Zr", "2a", 0, 0, 0], ["Pt", "2c", 0.5, 0, 0.5], ["Pt", "4i", 0, 0.3382, 0], ["Pt", "4j", 0, 0.1681, 0.5]], "relaxed_in": "r²SCAN", "starting_structure": "a calculated one, made by putting other elements into a structure from the Materials Project or the Crystallography Open Database and relaxing it with the learned potential PET-OMat"}, "values": {"unscreened_plasma_energy_of_free_electrons_eV": 4.7, "least_unscreened_plasma_energy_over_polarisations_eV": 3.96, "polarisation_of_plasmon_and_onset": "along a", "lowest_plasmon_eV": 12.6, "interband_onset_eV": null, "reflectance_percent": {"450 nm": 56, "550 nm": 58, "633 nm": 57, "650 nm": 57}, "permittivity_at_633_nm": {"ε1": 5.7, "ε2": 29}, "interband_ε2": {"0.5 eV": 101, "0.75 eV": 47, "1 eV": 32, "1.25 eV": 23, "1.5 eV": 24, "2 eV": 29, "3 eV": 19, "5 eV": 9.7}, "colour_CIELAB": {"L*": 81, "a*": -2, "b*": 2, "C*": 3}, "sunlight_absorbed_by_an_opaque_piece_percent": 39, "daylight_through_a_10_nm_film_percent": 15, "width_of_hyperbolic_range_eV": 0.0, "absorption_of_a_small_sphere_in_water_um2_per_um3": {"400 to 700 nm": 11, "700 to 1350 nm": 4.9}, "mean_interband_ε2_from_800_to_2500_nm": 38}, "ground_state": {"method": "r²SCAN", "program": "dft", "energy_above_hull_meV_per_atom": 13, "magnetic_order": "none"}, "notes_on_the_results": {"notes": ["The free electrons' plasma energy is 4.70 eV (5.1 along a, 4.0 along b and 5.0 along c). The plasmon is given for light polarised along a, where the crystal conducts best. That polarisation's ε₁ first rises through zero at 1.28 eV, but with an ε₂ of 27 that is too damped to count as a plasmon. The lowest zero that is sharp, or has little loss, is the plasmon at 12.60 eV.", "Up to 8 eV, the mean ε₂ of the transitions between bands has a local peak of 29 at 2.1 eV. For light polarised along a, the ε₂ of the transitions between bands is already over 1 at 0.3 eV, the lowest energy that is looked at, so no onset is given. A clear window, in which it stays under 1 just above the plasmon, is looked for only where the plasmon lies under 5 eV.", "At 633 nm, depending on the polarisation, it reflects 56% along a, 60% along b and 56% along c, a contrast of 4 points.", "The absorption of a small sphere of it in water has no strong, clear peak between 0.5 and 5 eV, but rises to 54 μm² per μm³ by 5 eV. The sphere's plasmon needs ε₁ near −3.5 and a small ε₂.", "From 2.81 eV to 3.45 eV, ε₁ is negative for one polarisation and positive for another, and that is the widest of several such stretches. But to count as hyperbolic it has to be larger in size than ε₂ in both, and no such range is 0.05 eV wide. Within that stretch it comes nearest at 3.24 eV, where ε is 2.3 + 18i along a, −2.8 + 19i along b and −2.5 + 17i along c."]}, "run_times": {"this_property": ["r²SCAN single point with independent-particle optics (6 atoms, 648 k-points, 60 empty bands, k·p interpolation between the k-points): 27 min on 4 vCPUs (AMD EPYC)."]}}